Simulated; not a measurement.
{"formula": "MnPt3Se8", "space_group": "R-3m", "property": "magnetic ground state among collinear orders", "method": {"name": "r²SCAN+rVV10", "program": "dft", "known_error": "On insulators without a U in our tests, it told rightly whether a magnet has a net moment or is an antiferromagnet in 124 of 135, missed measured ordered moments by 0.4 μB on average, and gave an order to 9 of 22 that really have none. Its competing phases and elements may have used one too. Put on one zero, their energies agreed within 0.13 meV per atom in nine of ten, but about one magnetic run in fifty ended in another state."}, "notes": ["The moments are spins alone, and a site's is that within a sphere whose radius is about 0.4 of its atom's shortest bond.", "A label such as Se2 counts that element's sites, in the structure's order.", "The values with spin–orbit coupling rest on a further run, with no atom moved and the spins started along c. All the others leave it out."], "caution": "Some of these results are doubtful; see the notes after them.", "values": {"magnetic_order": "antiferromagnetic", "kind_of_order_is_decided_in_this_method": true, "net_moment_μB_per_formula_unit": 0.0, "site_moments_μB": {"Mn": [3.27, -3.27], "Se2": [0.08, -0.08]}, "with_spin_orbit": {"sizes_of_spin_moments_μB": {"Mn": 3.28}}, "without_it_on_the_same_k_points": {"sizes_of_spin_moments_μB": {"Mn": 3.28}}, "list_of_orders": [{"order": "the ground state's order (spins opposed in 2/3 of the Mn–Mn pairs at 7.18 Å)", "energy_meV_per_magnetic_atom": -23}, {"order": "spins opposed in 1/3 of the Mn–Mn pairs at 7.18 Å", "energy_meV_per_magnetic_atom": -19.4}, {"order": "spins opposed in all of the Mn–Mn pairs at 7.18 Å", "energy_meV_per_magnetic_atom": -10.8}, {"order": "parallel spins", "energy_meV_per_magnetic_atom": 0}]}, "structure": {"cell": {"a": 7.307, "c": 17.502}, "sites": [["Mn", "3a", 0, 0, 0], ["Pt", "9e", 0.5, 0, 0], ["Se", "6c", 0, 0, 0.2569], ["Se", "18h", 0.1659, 0.8341, 0.0774]], "relaxed_in": "r²SCAN+rVV10", "starting_structure": "a calculated one from the Alexandria database"}, "ground_state": {"method": "r²SCAN+rVV10", "program": "dft", "energy_above_hull_meV_per_atom": 28}, "notes_on_the_results": {"notes": ["By their coarse meshes of k-points, the list's energies can be several meV off.", "Spins are opposed in 2/3 of the Mn–Mn pairs at 7.20 Å and in 2/3 at 7.31 Å. The spins form alternating (012) layers, 5.1 Å apart. With its spins parallel, the net moment is 3.00 μB per formula unit, which counts the spin outside the spheres too.", "This is the lowest state found from eight collinear starts. The list's distances and energies, per Mn, are from rougher runs with fewer k-points, on the structure relaxed from parallel spins. With the two compared states relaxed and with the full k-points, this state lies 24 meV per Mn below parallel spins.", "Calculated moments can open a gap as narrow as this crystal's in one that is really a metal, as r²SCAN's do in TaSe₂, though a real gap may also be wider."]}}